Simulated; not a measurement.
{"formula": "Ba2InO3Cl", "space_group": "P4/nmm", "property": "large polarons", "method": {"name": "r²SCAN, by Fröhlich's model and Feynman's solution of it, from the band masses, the Born charges and the vibrations at Γ", "program": "dft", "known_error": "In our tests on six simple semiconductors and halides, the electrons' coupling lay within 20% of the value that follows from measurements in five (listed by Devreese, arXiv:cond-mat/0004497) and was half of it in CuCl (whose measured phonon we took from memory), and holes, edges of d or f bands and compounds of Pb, Bi or Po weren't tested."}, "notes": ["Spin–orbit coupling is left out. Where an edge is made of the levels of In, other than s levels, it can change that carrier's mass severalfold, and the other values change with the mass.", "Masses are in electron masses, at the polar phonons' energy from each band edge, and α is the Fröhlich coupling. The model leaves out short-range forces, which can trap a carrier whatever its α.", "The remaining notes are on the crystal's structure and ground state.", "The gap in r²SCAN is typically 20 to 30% too narrow, by our tests."], "structure": {"origin_choice": 2, "cell": {"a": 4.238, "c": 15.067}, "sites": [["Ba", "2c", 0.25, 0.25, 0.0946], ["Ba", "2c", 0.25, 0.25, 0.3511], ["In", "2c", 0.25, 0.25, 0.7868], ["O", "2c", 0.25, 0.25, 0.9255], ["O", "4f", 0.75, 0.25, 0.237], ["Cl", "2c", 0.25, 0.25, 0.5751]], "relaxed_in": "r²SCAN", "starting_structure": "a calculated one from the Materials Project"}, "values": {"electron_frohlich_coupling": 2.5, "electron_polaron_binding_meV": 101, "electron_polaron_mass_m_e": 0.64, "hole_frohlich_coupling": 4.45, "hole_polaron_binding_meV": 185, "hole_polaron_mass_m_e": null, "mean_longitudinal_polar_phonon_meV": 39}, "ground_state": {"method": "r²SCAN", "program": "dft", "energy_above_hull_meV_per_atom": 0, "magnetic_order": "none"}, "notes_on_the_results": {"notes": ["ε∞ is 3.82 and ε₀ is 19.1, and 1/ε∞ − 1/ε₀, as a mean over directions, is 0.208. The longitudinal polar modes that screen most lie between 20 and 74 meV. One mean stands for them only roughly.", "Electrons, at Γ: the conductivity mass is 0.37, and α uses ⟨√m⟩² = 0.39. Summed over the polar modes, α is 2.50, and with a mean phonon of 39 meV the length √(ħ/2mω) is 15.9 Å. The polaron is bound by 101 meV, and its mass is 0.64.", "Holes, at A: the conductivity mass is 0.97, and α uses ⟨√m⟩² = 1.2, over 2 bands. Summed over the polar modes, α is 4.45, and with a mean phonon of 39 meV the length √(ħ/2mω) is 8.8 Å. The polaron is bound by 185 meV, and its mass is 9.5. With the band's anisotropy, the coupling is taken to add to the polaron's mass as α = 6.51 would in a round band. The bands' mixing, which is left out, would make the polaron heavier. By direction and band, the masses run from about 0.59 to 12 or more, so one mass stands for them only roughly. The polaron's mass counts as no value, since at so strong a coupling it rises steeply with any error in α, and the carrier may trap itself."]}, "run_times": {"this_property": ["r²SCAN DFPT Γ-point phonons, permittivity and Born charges with their ground state (14 atoms, 32 k-points, further k-points of its own for the field's response): 21 s on 16 vCPUs (Intel Xeon).", "r²SCAN single point with band energies, 2 runs (14 atoms, 32 k-points, bands at 49 k-points): 19 s each on 4 vCPUs (AMD EPYC).", "Together these used 8.1 vCPU-minutes."]}}